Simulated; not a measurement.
{"defect": "a vacancy of O", "passivant": "2 F", "place": "2.4 Å into the amorphous In₂O₃ from interface 1, amorphous In₂O₃ under amorphous HfO₂", "stack": "amorphous HfO₂ on amorphous In₂O₃", "series": ["the passivants of one O vacancy (at O130, a vacancy of O) in a stack of amorphous HfO₂ on amorphous In₂O₃, by the passivant", "2 F at the O vacancy of amorphous In₂O₃ in a stack of amorphous HfO₂ on amorphous In₂O₃, by its depth at interface 1, amorphous In₂O₃ under amorphous HfO₂"], "model": "The clean cell has 250 atoms and is 11.0 × 11.0 Å in the plane. It repeats 14 Å of amorphous In₂O₃ and 12 Å of amorphous HfO₂, with no vacuum. The periodic stack has 14 Å of amorphous In₂O₃ and 12 Å of amorphous HfO₂, with two abrupt interfaces and no hydrogen. Both glasses were melted and quenched together, with walls to keep their cations from mixing, on the learned potential NEP89, and then annealed on the learned potential PET-MAD, while a restraint kept the layers from polarising along the normal. This one was chosen from 8 that r²SCAN relaxed, by their energies, gaps, built-in fields and odd coordinations. r²SCAN aged it by keeping whichever of 420 local disturbances lowered it without ordering the glass further, and relaxed its atoms and its period at a fixed area. It is one model of many possible local structures.", "method": "Plane-wave PAW DFT in our DFT code, with waves that fade out about a cutoff of 510 eV and end at 561, the one k-point (¼, ¼, ¼) and 0.01 eV of Gaussian smearing. The meta-GGA r²SCAN and the screened hybrid HSE06 each relaxed all the atoms, at a fixed lattice. The learned potential PET-MAD, which knows no charge, relaxed 52 starts of the bare defect and 62 with the passivant, and proposed their forms. Rough neutral single points, and then the relaxed states' orbitals, suggested which charges could be stable with the Fermi level between about -0.3 and 2.3 eV on HSE06's scale below. No charge past ±4 was tried, nor past ±2 in a cell that differs from the clean one only by an O atom or an added H. r²SCAN relaxed the likeliest forms, and any that were built by rule, with the charge +2 or 0 when bare and +2, +1 or 0 with the passivant. In each charge that the bare defect or the passivated one held, it also relaxed any new form among the lowest two that another learned potential found from those forms and 32 or more distortions. For the bare and the passivated defect that search had two rounds, whose starts and forms are counted together, repeats included. The second had more and other distortions, and handed up to twice as many forms to r²SCAN. HSE06 relaxed the lowest of them, and further starts. Each charge's lowest state was then solved again with a free spin and a search for lower electronic states. A charge counts only if it stays at the defect, and its periodic images are removed by this study's own solution of Komsa and Pasquarello's model for layered dielectrics. The single points are only of the charges that HSE06 holds. So small a cell can't show a shallow level. A layer's band edges are calculated apart, in the same functional on a k-mesh, and lined up by the potential at its inner atoms. They are the bulk material's, and lack a thin layer's confinement, though a monolayer's are those of the lone sheet. A crystal's have r²SCAN's shift from spin–orbit coupling, which nothing else has, and a glass's lie in the tails of its bands. No energy has vibrations or temperature.", "known_errors": "Against 10 measured activation energies of H₂'s reaction with dangling bonds and of the H's loss, with zero-point terms, HSE06 was 0.35 eV off on average (16% of their size). That missed our marks, but beat predicting no change between like cases. The others' mean misses were: HISS 0.36 eV (17%), r²SCAN 0.39 eV (18%). At the Si and Ge of a channel, its barriers counted from H₂ in the gas were on average 0.33 eV too low (21%), and its energies to free an H atom 0.48 eV too high (18%). Some of the measured barriers count from H₂ dissolved in the oxide, which could move that first error by 0.1 eV (6%) either way. Those are all in Si, SiGe, SiC or SiO₂, and no other material's, passivant's or step's energy was checked. r²SCAN's anharmonic X–H stretches were on average 2.6% from 12 measured ones, some of them on free surfaces. That failed our check, as it did no better between like cases than predicting no change. Against 10 measured levels of dangling bonds at Si and SiC under SiO₂, HSE06 was 0.58 eV off on average (28% of the gap). That failed our check, as it did no better between like cases than predicting no change. On Si its +1/0 levels were on average 0.31 eV too low (28%), and its 0/−1 levels 0.13 eV too high (12%). On SiC those of a C adatom over a second-layer C, which may not be the measured centre, were 2.01 eV too high (62%). Against 46 measured levels of main-group defects in bulk crystals, placed in the middle of such stacks' channels, HSE06 gave a value for 43, and was 0.13 eV off on average (7% of the gap). That missed our marks, but beat predicting no change between like cases. Against 24 measured levels of transition metals placed likewise, HSE06 was 0.18 eV off on average (13% of the gap). That passed our check. Against 9 measured levels in insulators, which are less surely assigned, HSE06 gave a value for 7, and was 0.54 eV off on average (8% of the insulator's calculated gap), mostly too low. That missed our marks, but beat predicting no change between like cases. Against 36 measured valence offsets at insulators, HSE06 was 0.73 eV off on average (36% of their size), mostly too low. That missed our marks, but beat predicting no change between like cases. HSE06's isotropic hyperfine couplings were a median of 22% from 9 measured ones. That missed our marks, but beat predicting no change between like cases. A 4×4 k-mesh moved r²SCAN's formation energies of seven defects by up to 0.03 eV (about 1%) in a stack on Si that is 12 Å wide, and a Si vacancy's by 0.18 eV (about 5%) in one of 11 Å. The search for forms had one round unless the method says two, and it can miss a lower one, above all in a glass. After one round, a harder search put some charge over 0.1 eV lower in r²SCAN in 18 of 70 random defects, by 0.55 eV on average (19% of those formation energies) and up to 1.3. After two, a third round did so in 8 of 50 others, by 0.47 eV on average (23% of those formation energies) and up to 1.0. A state with fewer than two unpaired electrons had our DFT code's light search for lower electronic states, and its standard one lowered none of 180 such states. In 139 defects, VASP's r²SCAN levels on the same structures differed by 0.02 eV on average (0.8% of the first layer's HSE06 gap). In 73 cases drawn at random, a wider search from another seed found a passivated form over 0.1 eV lower in r²SCAN for 21, by up to 3.44 eV (74% of its binding energy). In 69 cases, VASP's r²SCAN binding energy on the same structures differed by 0.03 eV on average (0.5%).", "notes": ["The lone interstitial: In HSE06's charge −1 it brings the new bonds In3–F251, In5–F251, In12–F251, In28–O125 and In51–O61. Charge +1 is lower in part of the gap, with holes in a new bond between two of the stack's anions beside the F. At the valence edge only the ion is used, since such a glass can trap holes in that way by itself.", "Bare: No vacancy was annealed. An ionic glass can close up around an ionised one, so charge +2 may reach lower forms, which would raise its levels. In two bulk cells of amorphous IGZO, anneals gained 0.5 to 0.9 eV, though much of that may have been the glass's own ageing.", "Bare: None of the other charges that were tried gave HSE06 a deep level in that range. This cell can't show a shallow level.", "With the passivant: Other charges were tried only in r²SCAN, which gave none that HSE06 took up. This cell can't show a shallow level.", "The interstitial F that some binding energies count from isn't at the named place in every charge. In HSE06 its charge −1 lies 3.2 Å into the amorphous In₂O₃."], "conventions": "Edges, levels and orbitals count from each functional's own valence edge of amorphous In₂O₃, where that layer comes nearest to the bare defect, though a lone interstitial inside that layer counts from the edge at its own place. A built-in field makes that edge vary with depth, which moves any energy that changes the charge. A binding energy is what it takes to remove the passivant, and a reaction energy is negative where passivation gives energy off. An energy at an edge or at mid-gap has the Fermi level there in amorphous In₂O₃, and each defect in its lowest held charge. Atoms keep their numbers in the clean stack, added ones follow those, and z runs across the layers. Each near atom is at its periodic image nearest the defect, so a bond may cross the cell's edge. An IAO charge is an atom's charge in our DFT code's intrinsic atomic orbitals.", "band_edges_eV": {"HSE06": {"amorphous In₂O₃": {"valence": 0.0, "conduction": 2.04}, "amorphous HfO₂": {"valence": -0.26, "conduction": 5.3}}, "HISS": {"amorphous In₂O₃": {"valence": 0.0, "conduction": 2.96}, "amorphous HfO₂": {"valence": -0.28, "conduction": 6.07}}, "TASK": {"amorphous In₂O₃": {"valence": 0.0, "conduction": 2.02}, "amorphous HfO₂": {"valence": -0.26, "conduction": 5.06}}, "r²SCAN": {"amorphous In₂O₃": {"valence": 0.0, "conduction": 1.12}, "amorphous HfO₂": {"valence": -0.25, "conduction": 4.19}}}, "binding_energy_eV": {"against 2 free F atoms": {"at the valence edge": {"HSE06": 3.92, "HISS": 3.13, "r²SCAN": 6.24}, "at mid-gap": {"HSE06": 5.96, "HISS": 6.09, "r²SCAN": 7.37}, "at the conduction edge": {"HSE06": 8.0, "HISS": 9.05, "r²SCAN": 8.49}}, "against 2 separate atoms of interstitial F, as found at one place 5.8 Å into the amorphous In₂O₃": {"at the valence edge, with that as the fluoride ion": {"HSE06": 1.54, "r²SCAN": 1.63}, "at mid-gap, with that as the fluoride ion": {"HSE06": 1.54, "r²SCAN": 1.63}, "at the conduction edge, with that as the fluoride ion": {"HSE06": 1.54, "r²SCAN": 1.63}, "at mid-gap, with that in its lowest charge, which in HSE06 is +1": {"HSE06": 0.32, "r²SCAN": 1.63}}}, "reaction_energy_at_mid-gap_eV": {"exchanging atoms with F₂ molecules": {"HSE06": -4.41, "HISS": -4.8, "r²SCAN": -5.66}, "from 2 HF, giving off H₂": {"HSE06": 1.4, "HISS": 1.28, "r²SCAN": -0.02}}, "effect on the gap of amorphous In₂O₃": {"bare, it has the charge +2 across the gap, as a fixed charge or an ionised donor; with the passivant, it is neutral across the gap": ["HSE06", "HISS", "r²SCAN"]}, "lowest_held_charges_as_the_Fermi_level_rises_through_that_gap": {"bare": {"HSE06": ["+2"], "HISS": ["+2"], "TASK": ["+2"], "r²SCAN": ["+2"]}, "passivated": {"HSE06": ["0"], "HISS": ["0"], "r²SCAN": ["0"]}}, "charge_transition_levels_eV": {"bare": "No deep level was found.", "passivated": "No deep level was found."}, "agreement_of_the_functionals": {"spread_of_the_binding_energy_at_mid-gap": "1.41 eV, or 24% of HSE06's binding energy", "all_give_the_reaction_with_the_elements_one_sign": true, "all_give_one_effect_on_the_gap": true}, "bare_at_mid-gap_in_HSE06": [{"charge": "+2", "net_spin_moment_mu_B": 0, "atoms": [{"atom": "In44", "bonds_angstrom": {"O104": 2.01, "O96": 2.085, "O112": 2.098, "O111": 2.228, "O239": 2.258}, "iao_charge": 1.21, "iao_charge_in_the_clean_stack": 1.23}, {"atom": "In21", "bonds_angstrom": {"O225": 2.057, "O104": 2.101, "O220": 2.126, "O89": 2.137, "O113": 2.197}, "iao_charge": 1.2, "iao_charge_in_the_clean_stack": 1.2}, {"atom": "In12", "bonds_angstrom": {"O107": 2.051, "O111": 2.077, "O61": 2.127, "O87": 2.19, "O220": 2.214}, "iao_charge": 1.2, "iao_charge_in_the_clean_stack": 1.23}, {"atom": "In29", "bonds_angstrom": {"O102": 2.065, "O112": 2.068, "O250": 2.07, "O87": 2.224, "O116": 2.453}, "iao_charge": 1.22, "iao_charge_in_the_clean_stack": 1.25}, {"atom": "In2", "bonds_angstrom": {"O223": 2.08, "O67": 2.105, "O54": 2.129, "O216": 2.273, "O122": 2.297, "O73": 2.343}, "iao_charge": 1.26, "iao_charge_in_the_clean_stack": 1.25}, {"atom": "O79", "bonds_angstrom": {"In8": 2.082, "In4": 2.127, "In48": 2.134}, "bond_angles_degrees": [106.8, 106.8, 120.4], "iao_charge": -0.81, "iao_charge_in_the_clean_stack": -0.79}, {"atom": "In8", "bonds_angstrom": {"O57": 2.068, "O79": 2.082, "O96": 2.135, "O115": 2.171, "O239": 2.287}, "iao_charge": 1.21, "iao_charge_in_the_clean_stack": 1.21}, {"atom": "O112", "bonds_angstrom": {"In29": 2.068, "In44": 2.098, "In18": 2.103}, "bond_angles_degrees": [97.4, 127.1, 133.2], "iao_charge": -0.82, "iao_charge_in_the_clean_stack": -0.81}], "distances_across_the_defect_angstrom": {"In44–In21": 3.38, "In44–In12": 3.62, "In12–In29": 3.63, "In44–In29": 3.73, "In21–In12": 3.8, "In21–In29": 4.47}, "new_bonds_angstrom": {"In2–O216": 2.27, "In13–O174": 2.28, "In29–O116": 2.45, "In44–O111": 2.23, "In51–O61": 2.25, "Hf139–O220": 2.56, "Hf139–O250": 2.35}, "broken_bonds_angstrom": {"In2–O79": 3.0, "In8–O112": 2.74, "In13–O90": 2.83, "In23–O96": 2.66, "In24–O61": 3.47, "In34–O86": 2.75, "In39–O109": 2.87, "In51–O111": 3.2, "O129–Hf131": 3.12, "Hf139–O224": 3.34, "Hf166–O197": 3.06, "Hf169–O183": 3.26}, "largest_move_of_a_host_atom_angstrom": {"within 5 Å": 1.09, "beyond": 0.54}, "included_correction_for_periodic_images_eV": 0.23}], "passivated_in_HSE06": [{"charge": "0", "net_spin_moment_mu_B": 0, "atoms": [{"atom": "F251", "bonds_angstrom": {"In44": 2.248, "In21": 2.27, "In29": 2.287, "In12": 2.379}, "bond_angles_degrees": [91.4, 100.9, 101.1, 102.2, 118.6, 144.2], "iao_charge": -0.5}, {"atom": "F252", "bonds_angstrom": {"In12": 2.26, "In3": 2.338, "In5": 2.376}, "bond_angles_degrees": [97.8, 99.6, 158.2], "iao_charge": -0.53}, {"atom": "In44", "bonds_angstrom": {"O104": 1.972, "O96": 2.093, "O112": 2.098, "O239": 2.154, "F251": 2.248}, "iao_charge": 1.26, "iao_charge_in_the_clean_stack": 1.23}, {"atom": "In21", "bonds_angstrom": {"O220": 2.039, "O225": 2.099, "O89": 2.145, "O104": 2.146, "F251": 2.27, "O113": 2.334}, "iao_charge": 1.21, "iao_charge_in_the_clean_stack": 1.2}, {"atom": "In12", "bonds_angstrom": {"O111": 2.079, "O107": 2.109, "O220": 2.172, "O61": 2.22, "F252": 2.26, "F251": 2.379}, "iao_charge": 1.27, "iao_charge_in_the_clean_stack": 1.23}, {"atom": "In29", "bonds_angstrom": {"O250": 2.049, "O102": 2.101, "O87": 2.102, "O112": 2.12, "F251": 2.287}, "iao_charge": 1.26, "iao_charge_in_the_clean_stack": 1.25}], "distances_across_the_defect_angstrom": {"In44–In21": 3.23, "In44–In29": 3.5, "In21–In12": 3.58, "In12–In29": 3.63, "In44–In12": 3.98, "In21–In29": 4.34}, "new_bonds_angstrom": {"In3–F252": 2.34, "In5–F252": 2.38, "In12–F251": 2.38, "In12–F252": 2.26, "In21–F251": 2.27, "In29–F251": 2.29, "In44–F251": 2.25}, "largest_move_of_a_host_atom_angstrom": {"within 5 Å": 0.39, "beyond": 0.12}, "included_correction_for_periodic_images_eV": 0.0, "near_atoms_angstrom": {"In12": [0.39, 0.99, -0.39], "F251": [0.59, -1.3, 0.23], "O220": [-1.56, 0.05, -0.2], "O107": [0.67, 1.47, 1.64], "In21": [-1.59, -1.87, 0.47], "O111": [0.77, 0.5, -2.38], "O87": [2.77, 0.07, -0.3], "F252": [-1.16, 2.63, -0.45], "O113": [-1.15, -1.15, 2.64], "In29": [2.64, -1.35, 1.24], "In44": [0.87, -2.83, -1.39], "O61": [1.59, 2.81, -0.79], "O104": [-1.1, -2.83, -1.39], "In3": [-3.04, 1.41, 0.24], "O237": [-2.1, 1.78, 2.05], "O250": [1.6, -1.23, 3.0], "O89": [-0.69, -3.48, 1.56], "O112": [2.56, -2.95, -0.15], "O96": [2.09, -2.04, -2.89], "O225": [-3.53, -2.55, 0.02], "In5": [0.33, 4.47, -0.62], "O128": [-0.44, 3.86, -2.6], "O102": [4.41, -0.41, 1.87], "O217": [-3.88, 2.81, -1.06], "In30": [-2.49, 4.13, -1.86], "O239": [1.54, -4.81, -1.93], "O173": [-1.55, 5.28, -0.34]}}], "higher_forms_with_the_passivant": {"charge 0": {"HSE06": [{"eV_higher": 0.23, "net_spin_moment_mu_B": 0, "new_bonds_angstrom": {"In3–F252": 2.34, "In5–F252": 2.32, "In7–O239": 2.42, "In12–F251": 2.31, "In12–F252": 2.24, "In21–F251": 2.32, "In29–O91": 2.31, "In44–O111": 2.18, "In44–F251": 2.18, "In51–O61": 2.24}, "broken_bonds_angstrom": {"In12–O87": 3.0, "In18–O91": 2.69, "In24–O61": 3.25, "In44–O239": 3.54, "In51–O83": 2.99}}], "r²SCAN": [{"eV_higher": 0.14, "net_spin_moment_mu_B": 0, "new_bonds_angstrom": {"In3–F252": 2.31, "In5–F252": 2.3, "In7–O239": 2.4, "In12–F251": 2.3, "In12–F252": 2.27, "In16–O184": 2.45, "In21–F251": 2.3, "In29–O91": 2.33, "In29–O116": 2.47, "In33–O80": 2.49, "In44–O111": 2.18, "In44–F251": 2.2, "In51–O61": 2.26}, "broken_bonds_angstrom": {"In12–O87": 2.92, "In18–O91": 2.68, "In24–O61": 3.23, "In44–O239": 3.53, "In51–O83": 2.95}}, {"eV_higher": 0.4, "net_spin_moment_mu_B": 0, "new_bonds_angstrom": {"In3–F252": 2.28, "In5–F252": 2.14, "In12–F251": 2.24, "In21–F251": 2.24, "In29–F251": 2.22, "In44–O89": 2.19, "In44–O173": 2.43}, "broken_bonds_angstrom": {"In44–O96": 3.63}}, {"eV_higher": 0.64, "net_spin_moment_mu_B": 0, "new_bonds_angstrom": {"In5–F252": 2.19, "In12–F251": 2.3, "In21–F251": 2.22, "In29–F251": 2.32, "In44–F251": 2.39, "In44–F252": 2.39}, "broken_bonds_angstrom": {"In5–O239": 2.58}}, {"eV_higher": 0.72, "net_spin_moment_mu_B": 0, "new_bonds_angstrom": {"In5–O104": 2.28, "In12–F251": 2.4, "In20–F252": 2.3, "In21–F251": 2.19, "In21–F252": 2.27, "In29–F251": 2.37, "In44–F251": 2.31, "In44–F252": 2.18}, "broken_bonds_angstrom": {"In21–O104": 3.36}}, {"eV_higher": 0.8, "net_spin_moment_mu_B": 0, "new_bonds_angstrom": {"In2–O216": 2.35, "In8–O64": 2.29, "In12–F251": 2.38, "In17–O57": 2.44, "In20–F252": 2.38, "In21–F251": 2.2, "In21–F252": 2.24, "In29–O116": 2.46, "In29–F251": 2.36, "In38–O225": 2.25, "In44–F251": 2.29, "In46–F252": 2.16, "In48–O122": 2.37}, "broken_bonds_angstrom": {"In2–O79": 2.94, "In8–O239": 3.07, "In46–O225": 3.42, "O129–Hf147": 2.99}}]}}, "charges_tried_and_not_held_with_the_passivant": {"r²SCAN": {"+2": "a hole lay in the stack's own filled states, wholly or in part", "+1": "the charge or a change of bonds went elsewhere in the stack"}}, "run_times": ["r²SCAN relaxation in our DFT code, 50 runs (249 to 251 atoms): 114 to 1,930 s each on 16 vCPUs (AMD EPYC, Intel Xeon).", "search of the defect's forms with the learned potential PET-MAD, 6 runs (249 to 251 atoms): 270 to 754 s each on 16 vCPUs (AMD EPYC, Intel Xeon).", "r²SCAN single point with a search for lower states in our DFT code, 7 runs (249 to 251 atoms): 163 to 660 s each on 32 vCPUs (AMD EPYC, Intel Xeon).", "r²SCAN rough single points on the proposed forms in our DFT code, 18 runs (249 to 251 atoms): 37 to 370 s each on 16 vCPUs (AMD EPYC, AMD EPYC 9755, Intel Xeon, Intel Xeon 6975P-C).", "relaxations with a learned potential, and not DFT, 10 runs (249 to 251 atoms): 5 to 19 s each on one shared H100.", "HSE06 relaxation in our DFT code, 4 runs (250 to 251 atoms): 23 to 29 s each on one H200.", "HSE06 single point with a search for lower states in our DFT code, 3 runs (250 to 251 atoms): 55 to 59 s each on one H200.", "HSE06 relaxation in our DFT code, 3 runs (249 atoms): 514 to 1,326 s each on 32 vCPUs (AMD EPYC, AMD EPYC 9755, Intel Xeon).", "HSE06 single point with a search for lower states in our DFT code (249 atoms): 2,757 s on 32 vCPUs (Intel Xeon).", "HISS single point with a search for lower states in our DFT code (249 atoms): 2,146 s on 32 vCPUs (Intel Xeon).", "HISS single point with a search for lower states in our DFT code (250 atoms): 83 s on one H200.", "TASK single point with a search for lower states in our DFT code, 2 runs (249 to 250 atoms): 154 to 523 s each on 32 vCPUs (AMD EPYC, AMD EPYC 9755).", "HSE06 relaxation in our DFT code, 5 runs (251 atoms): 24 to 104 s each on one H100.", "HSE06 single point with a search for lower states in our DFT code, 2 runs (251 atoms): 63 to 65 s each on one H100.", "HISS single point with a search for lower states in our DFT code (251 atoms): 107 s on one H100."]}